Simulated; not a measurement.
{"formula": "V6O13", "space_group": "C2/m", "property": "the elastic constants, and the bulk, shear and Young's moduli", "method": {"name": "small strains, starting from the crystal as relaxed in optB88-vdW", "program": "VASP 6.6.1", "run_in": "optB88-vdW", "as_run": ["VASP strained the relaxed crystal, in optB88-vdW."], "in_general": "The cell is strained slightly along each independent direction, its atoms are relaxed, and the elastic constants are read from the stresses, in the ground state's own method and magnetic order. The moduli are Hill's means for a dense polycrystal at 0 K. They say how a perfect crystal gives at first, and nothing of when it yields or breaks. Our DFT code, VASP or ABINIT gives the forces and stresses, and our own scripts fit the constants to them. Outside our DFT code they also relax the atoms, and they correct VASP's stress for its cutoff.", "caveats": ["The ground state's runs didn't search the filling of the open d or f shell, so a state of lower energy, perhaps with a gap, may have been missed."]}, "notes": ["VASP strained the relaxed crystal, in optB88-vdW."], "values": {"bulk_modulus_in_GPa": null, "shear_modulus_in_GPa": null, "Young's_modulus_in_GPa": null}, "structure": {"cell": {"a": 11.923, "b": 3.675, "c": 10.166, "beta": 100.73}, "sites": [["V", "4i", 0.0884, 0, 0.6369], ["V", "4i", 0.1467, 0, -0.0031], ["V", "4i", 0.2091, 0, 0.3622], ["O", "2a", 0, 0, 0], ["O", "4i", 0.0642, 0, 0.4085], ["O", "4i", 0.1136, 0, 0.8044], ["O", "4i", 0.1761, 0, 0.1974], ["O", "4i", 0.2535, 0, 0.595], ["O", "4i", 0.3199, 0, 0.9991], ["O", "4i", 0.379, 0, 0.3857]], "relaxed_in": "optB88-vdW", "starting_structure": "a measured one from the Crystallography Open Database"}, "notes_on_the_results": {"notes": ["Stiffness: no result. A strained cell's calculation didn't finish."]}, "run_times": {"this_calculation": ["The learned potential PET-OMat, finite-difference Hessian to precondition DFT's relaxation, 3 runs (19 atoms): 15 to 16 s each on 4 vCPUs (AMD EPYC), summing to 47 s.", "VASP, optB88-vdW relaxation in a fixed cell for the elastic constants (19 atoms, 1,350 k-points, spin-polarised, 7 steps): 8.4 h on 32 vCPUs (AMD EPYC).", "VASP, optB88-vdW relaxation in a fixed cell for the elastic constants, unfinished (19 atoms, 1,350 k-points, spin-polarised): 11 h on 32 vCPUs (AMD EPYC).", "Together these used 626 vCPU-hours."]}}